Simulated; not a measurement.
{"formula": "SiS2", "space_group": "I-42d", "property": "point defect", "of": {"defect": "Al on Si's site"}, "method": {"name": "r²SCAN supercell at one k-point, searched from several starting structures in PBEsol, corrected for its size, and set against HSE06's band edges", "program": "VASP 6.6.1, with our DFT code for the band edges and the permittivity, and pydefect 0.10.1 for the correction", "known_error": "Twenty-four acceptors' levels were 0.26 eV from measured ones on average, and mostly too deep, and localised holes were up to 0.8 eV too deep; formation energies were 0.5 eV off for Schottky and Frenkel pairs, nearly all in halides, and a like calculation of neutral oxygen vacancies was 0.8 eV off."}, "notes": ["Charges from +3 to −1 were calculated, in a supercell of 48 atoms whose images lie 11.1 Å apart. There, at one mean-value k-point, away from Γ, VASP relaxed 18 defect structures with PBEsol, and then, with r²SCAN, the best at each charge that the defect held. A relaxation stops, often at its first step in the second functional, once it is predicted to gain under 4 meV more in the first or 8 meV in the second, and that gain is counted. One that runs out of steps may have up to 50 meV left. The size correction (after Kumagai and Oba) uses a static permittivity of 6.7 to 7.7 by axis.", "The remaining notes are on the crystal's structure and ground state.", "The measured crystal that matches it was made under high pressure, and may be only metastable at normal pressure.", "A real form can lie above another if it is made at high pressure or temperature. DFT can also misrank two forms, as r²SCAN puts rutile above anatase, and hcp Co above bcc.", "The gap in r²SCAN is typically 20 to 30% too narrow, by our tests."], "caution": "Some of these results are doubtful; see the notes after them.", "structure": {"cell": {"a": 5.553, "c": 8.7}, "sites": [["Si", "4a", 0, 0, 0], ["S", "8d", 0.2177, 0.25, 0.125]], "relaxed_in": "r²SCAN", "starting_structure": "a measured one from the Crystallography Open Database"}, "values": {"host_band_gap_eV": 4.2, "stable_charges": [0, -1], "further_charges_may_be_stable": true, "transition_levels": [{"charges": "0/-1", "above_valence_band_eV": 0.94, "below_conduction_band_eV": 3.26, "kind": "hole localised at the defect"}], "formation_energy_with_fermi_level_at_valence_band_top_eV": {"+2": 1.25, "+1": 1.35, "0": 1.18, "-1": 2.12}, "formation_energy_with_fermi_level_in_mid_gap_eV": 0.02, "growth_for_these_energies": {"favours_the_defect": "most", "chemical_potentials_from_elements_at_0_K_eV": {"Al": -3.11, "Si": -2.22}, "in_equilibrium_with": ["elemental S", "solid Al₂S₃ from the Materials Project"]}, "unpaired_electrons": {"0": 1, "-1": 0}, "capture_of_a_carrier": {"charge_before": 0, "captures": "electron", "zero_phonon_line_eV": 3.26, "relaxation_energy_eV": 0.47, "mean_phonon_energy_meV": 46, "huang_rhys_factor": 10.2, "classical_barrier_to_nonradiative_capture_eV": 4.15, "emission_peak_if_radiative_eV": 2.79, "emission_width_at_300_K_eV": 0.41}}, "ground_state": {"method": "r²SCAN", "program": "our DFT code", "energy_above_hull_meV_per_atom": 22, "magnetic_order": "none"}, "notes_on_the_results": {"notes": ["Aligned by the mean electrostatic potential, HSE06's valence-band top lies 0.46 eV below r²SCAN's, and its conduction-band bottom 0.19 eV above r²SCAN's, whose gap is 3.56 eV with the supercell's settings. Unless it is said below, a deep level stays put while those edges move, so its depth changes by that edge's shift.", "At the level (0/−1) the hole is localised on a single S (one with 1 Al and 1 Si neighbours). Its energy is taken from the orbital that it empties, in the distorted cell with that orbital filled, since r²SCAN would spread it out, and moves with the valence-band top from r²SCAN to HSE06. It isn't known whether the defect can turn positive, since no starting structure put a second hole into the first one's distortion.", "At a charge of −1, it has 4 S at 2.24 Å, where Si had 4 S at 2.14 Å. At a charge of 0 the defect has the localised hole. 64% of its orbital is on one S, with 14% on another S nearby. The first S's bond to Si, of 2.08 Å, lengthens by 0.09 Å, and its bond to Al, of 2.24 Å, lengthens by 0.08 Å. The S moves 0.21 Å relative to those neighbours.", "At a charge of +1 it or the atoms near it can rearrange, but the best such structure that was found misses being stable by 0.16 eV where it comes nearest: it has 4 S at 2.18 to 2.47 Å, where Si had 4 S at 2.14 Å, and lies 0.3 Å off the site, and one S atom has moved 1.2 Å off its site.", "At a charge of 0 the defect can capture an electron from the conduction-band bottom, which frees 3.26 eV. The atoms then move, by 2.2 amu^½ Å in mass-weighted distance, and give 0.47 eV to phonons, so the emission peaks at 2.79 eV. Of that relaxation, 0.12 eV is the correction for the cell's size, mostly for the ions' polarisation beyond it. The motion and its forces are only those within the cell. By the forces that set off that motion, the phonons' mean energy is 46 meV, and so the Huang–Rhys factor is 10. That makes the band 0.35 eV wide at half its height in the cold, and 0.41 eV at 300 K. The two states' parabolas cross 4.1 eV up, which is the classical barrier to capture without light. Any error in HSE06's gap passes into these energies. Stiff modes rule the phonons' mean energy, so the Huang–Rhys factor is a lower bound. In our tests in GaN, this method's emission peaks were 0.15 to 0.9 eV too low.", "With the Fermi level less than 2.08 eV below the conduction-band bottom its energy is below zero, so it would form until it had pushed the Fermi level back.", "Only the nearest neighbours are listed, so longer bonds may be left out. HSE06 often makes so wide a gap too narrow, by a few tenths of an eV or, in the widest, by over 2 eV, so levels may lie further from one edge or both than is given, and one just inside the true gap may be missed. The edges' error also passes into the formation energies of charged states, and of those with a shallow or localised carrier.", "The remaining notes are on the crystal's structure and ground state.", "The crystal lies 22 meV per atom above another structure of this formula, one built by analogy with a form of GeS₂, in space group P2_1/c, whose strongest bonds, judged by their lengths, form layers."]}, "run_times": {"this_property": ["Our DFT code, r²SCAN single point (6 atoms, 75 k-points): 5 s on 4 vCPUs (AMD EPYC).", "Our DFT code, HSE06 single point with band energies (6 atoms, 75 k-points, bands at 2 k-points): 17 s on 16 vCPUs (AMD EPYC).", "Our DFT code, r²SCAN single point with band energies (6 atoms, 128 k-points, bands at 4 k-points): 5 s on 4 vCPUs (AMD EPYC).", "Our DFT code, r²SCAN DFPT Γ-point phonons, permittivity and Born charges with their ground state (6 atoms, 75 k-points, further k-points of its own for the field's response): 19 s on 4 vCPUs (AMD EPYC).", "pydefect, finite-size charge corrections, 26 runs: 2 to 5 s each on 4 vCPUs, summing to 63 s.", "Its runs, timed or not, include those on the perfect crystal, and any on an element, but not those behind its hull of competing phases."]}}